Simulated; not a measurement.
{"formula": "ThOSe", "space_group": "P4/nmm", "property": "point defect", "of": {"defect": "Cr on Th's site"}, "method": {"name": "r²SCAN supercell at one k-point, searched from several starting structures in PBEsol, corrected for its size, and set against HSE06's band edges", "program": "VASP 6.6.1, with our DFT code for the band edges and the permittivity, and pydefect 0.10.1 for the correction", "known_error": "Twenty-nine levels of Ti to Cu, nearly all in tetrahedral semiconductors, were 0.2 eV from measured ones on average, but both in gaps of over 3.5 eV were 0.8 too high; formation energies were 0.5 eV off for Schottky and Frenkel pairs, nearly all in halides, and a like calculation of neutral oxygen vacancies was 0.8 eV off."}, "notes": ["Charges from +2 to −2 were calculated, in a supercell of 48 atoms whose images lie 10.7 Å apart. There, at one mean-value k-point, away from Γ, VASP relaxed 29 defect structures with PBEsol, and then, with r²SCAN, the best at each charge that the defect held. A relaxation stops, often at its first step in the second functional, once it is predicted to gain under 4 meV more in the first or 8 meV in the second, and that gain is counted. One that runs out of steps may have up to 50 meV left. The size correction (after Kumagai and Oba) uses a static permittivity of 22 to 26 by axis.", "The band edges are HSE06's, by our DFT code, 1.6 eV apart. Aligned by the mean electrostatic potential, HSE06's valence-band top lies 0.28 eV below r²SCAN's, and its conduction-band bottom 0.09 eV above r²SCAN's, whose gap is 1.24 eV with the supercell's settings. These values leave out spin–orbit coupling, which narrows the ground state's gap by 0.20 eV. Unless it is said below, a deep level stays put while those edges move, so its depth changes by that edge's shift.", "Only the nearest neighbours are listed, so longer bonds may be left out.", "The remaining notes are on the crystal's structure and ground state.", "The gap in r²SCAN is typically 20 to 30% too narrow, by our tests.", "With spin–orbit coupling a gap in r²SCAN is usually too narrow, so it needn't be nearer the real one than the gap without."], "caution": "Some of these results are doubtful; see the notes after them.", "structure": {"origin_choice": 2, "cell": {"a": 4.038, "c": 7.071}, "sites": [["Th", "2c", 0.25, 0.25, 0.1876], ["O", "2a", 0.75, 0.25, 0], ["Se", "2c", 0.25, 0.25, 0.6384]], "relaxed_in": "r²SCAN", "starting_structure": "a measured one from the Crystallography Open Database"}, "values": {"stable_charges": null, "transition_levels": null, "formation_energy_with_fermi_level_at_valence_band_top_eV": null, "formation_energy_with_fermi_level_in_mid_gap_eV": null}, "ground_state": {"method": "r²SCAN", "program": "our DFT code", "energy_above_hull_meV_per_atom": 0, "magnetic_order": "none"}, "notes_on_the_results": {"notes": ["The defect's levels aren't settled, since at a charge of 0 a run didn't finish or didn't settle.", "The study goes on without counting those runs of the defect, so none of the numbers below is settled. That leaves no calculated state at a charge of 0, though one there may be stable. It may lie far lower, so any formation energy below may be far too high, and any charge beyond those that were calculated is a guess. As the Fermi level rises through the gap, the defect's charge goes from 0 to −1, then −2. (0/−1) isn't settled: at a charge of 0, a state that holds its hole may be missing. (−1/−2) lies 0.98 eV above the valence-band top and 0.62 eV below the conduction-band bottom. It isn't known whether the defect can turn positive.", "At a charge of −1, with three unpaired electrons and 90% of the atoms' spin on one Cr, it has 5 Se at 2.38 to 2.65 Å, where Th had 4 O at 2.42 Å and 5 Se at 3.11 to 3.19 Å (of which 4 O are now 3.29 Å away), and lies 1.0 Å off the site. At a charge of −2, with four unpaired electrons and 96% of the atoms' spin on one Cr, it has 4 O at 2.06 Å and 1 Se at 2.94 Å, where Th had 4 O at 2.42 Å and 5 Se at 3.11 to 3.19 Å (of which 5 Se are now 3.63 to 4.27 Å away), and lies 1.0 Å off the site.", "Formation energy, not settled: 2.25 eV with the Fermi level in mid-gap (3.05 eV or less at the valence-band top and 0.82 eV at the conduction-band bottom), under the conditions of growth that favour the defect most, with chemical potentials, counted from the elements at 0 K, of −2.09 eV for Cr and −6.77 eV for Th, in equilibrium with elemental Se, solid ThO₂ from the Materials Project and solid Cr₂Se₃ from the Materials Project.", "At a charge of −2 the defect can capture a hole from the valence-band top, which frees 0.98 eV. Its luminescence isn't settled, since its levels aren't, so these numbers are only for information. The atoms then rearrange, by 15.5 amu^½ Å in mass-weighted distance, and give 0.63 eV to phonons, so the emission peaks at 0.35 eV. Of that relaxation, 0.18 eV is the correction for the cell's size, mostly for the ions' polarisation beyond it. The motion and its forces are only those within the cell. An atom moves by 1.5 Å or more, so that distance is too long if a like site lies nearer. By the forces that set off that motion, the phonons' mean energy is 24 meV, and so the Huang–Rhys factor is 26. That makes the band 0.29 eV wide at half its height in the cold, and 0.44 eV at 300 K. The two states' parabolas cross 0.05 eV up, which is the classical barrier to capture without light. Any error in HSE06's gap passes into these energies.", "Where Cr has a partly filled d or f shell, its levels are less sure, since r²SCAN misplaces such a shell. Much of the conduction-band bottom lies on Th, whose 5f levels r²SCAN misplaces, so the defect's levels are less sure than usual."]}, "run_times": {"this_property": ["Our DFT code, r²SCAN single point (6 atoms, 72 k-points): 6 s on 4 vCPUs (AMD EPYC).", "Our DFT code, HSE06 single point (6 atoms, 128 k-points): 35 s on 16 vCPUs (AMD EPYC).", "Our DFT code, r²SCAN single point with band energies (6 atoms, 144 k-points, bands at 4 k-points): 7 s on 4 vCPUs (AMD EPYC).", "Our DFT code, r²SCAN DFPT Γ-point phonons, permittivity and Born charges with their ground state (6 atoms, 192 k-points, further k-points of its own for the field's response): 34 s on 16 vCPUs (AMD EPYC).", "pydefect, finite-size charge corrections, 29 runs: 2 to 3 s each on 4 vCPUs, summing to 67 s.", "Its runs, timed or not, include those on the perfect crystal, and any on an element, but not those behind its hull of competing phases."]}}